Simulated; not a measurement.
{"formula": "La6GeS4", "space_group": "Cmcm", "property": "band gap", "method": {"name": "HSE06, without phonons or spin–orbit coupling", "program": "dft", "known_error": "In our tests HSE06 left no gap in two magnets that are measured to have one of about 1 eV or more."}, "notes": ["The calculation keeps the crystal's symmetry, so it could miss a gap that needs orbitals or charges to order, or atoms to pair.", "The remaining notes are on the crystal's structure and ground state.", "r²SCAN+rVV10 can give a metal moments that are too large, or that the real one lacks, and can choose the wrong order."], "caution": "The crystal's structure or ground state is in some doubt; see the notes after the results.", "structure": {"cell": {"a": 4.205, "b": 13.616, "c": 21.016}, "sites": [["La", "4a", 0, 0, 0], ["La", "4c", 0, 0.1757, 0.25], ["La", "8f", 0, 0.272, 0.5837], ["La", "8f", 0, 0.4524, 0.1641], ["Ge", "4c", 0, 0.8378, 0.25], ["S", "8f", 0, 0.092, 0.1248], ["S", "8f", 0, 0.3629, 0.0408]], "relaxed_in": "r²SCAN+rVV10", "starting_structure": "a calculated one from the Alexandria database"}, "values": {"band_gap_eV": 0.0}, "ground_state": {"method": "r²SCAN+rVV10", "program": "dft", "energy_above_hull_meV_per_atom": 36, "band_gap_eV": 0.0, "magnetic_order": "ferromagnetic", "kind_of_order_is_decided_in_this_method": false}, "notes_on_the_results": {"notes": ["Neither spin has a gap at the Fermi level in HSE06.", "The remaining notes are on the crystal's structure and ground state.", "The magnetic order is undecided, since a rougher run with opposed spins, which are slight within the atomic spheres, ended near or below parallel spins and wasn't followed up."]}, "run_times": {"this_property": ["HSE06 single point with band energies (22 atoms, 20 k-points, bands at 11 k-points, spin-polarised): 1.9 min on 32 vCPUs (AMD EPYC)."]}}